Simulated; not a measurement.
{"formula": "MgV4O9", "space_group": "P4/n", "property": "band gap", "method": {"name": "HSE06, without phonons or spin–orbit coupling", "program": "dft", "known_error": "In our tests on seven magnetic oxides of Ti or V, HSE06's gap was 0.9 to 2.2 eV wider than the measured one."}, "notes": ["HSE06's band edges were sought on its k-mesh, at points where the ground state's bands lie at or near their edges, and where its own levels pointed to a narrower gap. So a place that symmetry doesn't fix is usually taken from those bands, and is only rough.", "Excitations within a partly filled d shell can absorb light far below this gap.", "Coordinates of k are in the reciprocal axes of the conventional cell.", "The remaining notes are on the crystal's structure and ground state.", "r²SCAN+U can choose the wrong magnetic order, or give one to a crystal that really has none.", "A U can give moments to a compound with one d electron that really has none, as it does the metal SrVO₃, and VO₂, whose ions really pair."], "structure": {"origin_choice": 2, "cell": {"a": 8.165, "c": 4.821}, "sites": [["Mg", "2c", 0.25, 0.25, 0.317], ["V", "8g", 0.0338, 0.6584, 0.1401], ["O", "2a", 0.25, 0.75, 0], ["O", "8g", 0.0138, 0.3164, 0.5376], ["O", "8g", 0.0472, 0.1455, 0.0426]], "relaxed_in": "r²SCAN+U (U = 1 eV on V)", "starting_structure": "a calculated one from the Alexandria database"}, "values": {"band_gap_eV": 3.89, "gap_type": "indirect, but nearly direct", "valence_top_at": "X", "conduction_bottom_at": "near k = (0, 0, 0.26)", "least_direct_gap_eV": 3.9, "least_direct_gap_at": "near k = (0, 0, 0.2)", "sizes_of_the_largest_moments_within_atomic_spheres_μB": {"V": 0.71}}, "ground_state": {"method": "r²SCAN+U", "program": "dft", "energy_above_hull_meV_per_atom": 57, "band_gap_eV": 2.29, "magnetic_order": "antiferromagnetic"}, "run_times": {"this_property": ["HSE06 single point with band energies, 2 runs (28 atoms, 45 k-points, spin-polarised): 72 s (bands at 1 k-point) and 1.9 min (bands at 7 k-points) on 16 vCPUs (AMD EPYC)."]}}